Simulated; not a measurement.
{"formula": "Li3Pm2ErS6", "space_group": "C2/m", "property": "electric field gradients and quadrupole couplings", "method": {"name": "r²SCAN", "program": "our DFT code", "known_error": "In our tests on 74 crystals, 83 quadrupole couplings of various elements lay typically 10% from the measured ones, and within 25% four times in five, though small ones can be far off."}, "notes": ["The gradients are for atoms at rest. Vzz is the tensor's principal value of largest size. A coupling is the size of eQVzz/h, for the isotope's tabulated quadrupole moment Q (Stone, IAEA, INDC(NDS)-0833, 2021). A site's number counts its element's sites in the structure's order.", "Any hyperfine field from the 4f moments of Pm and Er is left out.", "The remaining notes are on the crystal's structure and ground state.", "Pm and Er are calculated as trivalent, with their 4f electrons held in the core, so those moments and levels are left out. Their PAW files are pslibrary's, regenerated with an added f projector that was set by agreement with VASP.", "The gap in r²SCAN is usually too narrow, but the 4f levels that are left out, above all Pr's and Tb's, can really lie inside a wide gap, and make the real one narrower still."], "caution": "Some of these results are doubtful; see the notes after them.", "structure": {"cell": {"a": 6.881, "b": 11.94, "c": 6.598, "beta": 110.1}, "sites": [["Li", "2a", 0, 0, 0], ["Li", "4g", 0, 0.3419, 0], ["Pm", "4h", 0, 0.1673, 0.5], ["Er", "2d", 0, 0.5, 0.5], ["S", "4i", 0.2589, 0, 0.7509], ["S", "8j", 0.2449, 0.3385, 0.7525]], "relaxed_in": "r²SCAN", "starting_structure": "a calculated one from the Alexandria database"}, "values": {"sites": {"Li1": {"Vzz_1e21_V_per_m2": 0.04, "asymmetry": 0.04, "Vzz_axis": "at 74° to its shortest bond (to S)", "isotope": "7Li", "quadrupole_coupling_size_MHz": 0.039, "highest_NQR_line_MHz": 0.019}, "Li2": {"Vzz_1e21_V_per_m2": -0.027, "asymmetry": 0.99, "isotope": "7Li", "quadrupole_coupling_size_MHz": 0.026, "highest_NQR_line_MHz": 0.015}, "Pm": {"Vzz_1e21_V_per_m2": null}, "Er": {"Vzz_1e21_V_per_m2": null}, "S1": {"Vzz_1e21_V_per_m2": -0.44, "asymmetry": 0.95, "isotope": "33S", "quadrupole_coupling_size_MHz": 0.731, "highest_NQR_line_MHz": 0.416}, "S2": {"Vzz_1e21_V_per_m2": 0.39, "asymmetry": 0.68, "isotope": "33S", "quadrupole_coupling_size_MHz": 0.659, "highest_NQR_line_MHz": 0.354}}}, "ground_state": {"method": "r²SCAN", "program": "our DFT code", "energy_above_hull_meV_per_atom": 6, "magnetic_order_without_4f_moments": "none"}, "notes_on_the_results": {"notes": ["In 10²¹ V/m², Vzz comes out as +3.01 (asymmetry 0.01) at Pm and +0.75 (asymmetry 0.06) at Er. That isn't given as a value, since the 4f electrons are frozen as a round shell, which leaves out their own gradient.", "Where the asymmetry is near 1, Vzz's sign and axis say little."]}, "run_times": {"this_property": ["Our DFT code, r²SCAN single point with electric field gradients (12 atoms, 180 k-points): 27 s on 4 vCPUs (Intel Xeon)."]}}